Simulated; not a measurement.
{"material": "amorphous Ta₂O₅", "defect": "interstitial B", "method": "These results are calculated by density functional theory, in the hybrid HSE06 unless a key names another functional. The film is modelled by 6 periodic cells, with no surface, which were chosen from 8 for a low energy and a wide gap. First the learned potential PET-MAD-S 1.6 quenched them from the melt at about 70 K/ps, with springs to keep hot anions from pairing. r²SCAN then aged each by keeping whichever of over 100 local disturbances lowered it, and r²SCAN+rVV10 relaxed it to zero stress. Plain r²SCAN then relaxed its atoms once more. Each site is a random hollow of a cell. The film only relaxes about the defect, and isn't melted or annealed with it, so an impurity that was there during growth may be bonded otherwise. The search can move the defect by a bond or more, and to another place at each charge. Our plane-wave PAW DFT code relaxed each charge at fixed volume and spin, first in r²SCAN (500 eV) from distorted starts and from the neighbouring charges' structures, and then in HSE06 (450 eV) from the best of those, at Γ. Spin–orbit coupling and zero-point motion are left out. Charged cells have Kumagai and Oba's correction, and vertical levels that of Gake et al., both in our own code, with the film's dielectric constants from perturbation theory in r²SCAN, at Γ in one to three of its cells.", "known_error": "In our tests, mostly on vacancies, H and main-group guests in oxides and nitrides, a site's thermodynamic level in HSE06 moved by 0.05 eV in VASP at the same structures (root mean square), by 0.2 in a cell four times as large, and by 0.2 with 60% more starts, which moved a mean of six sites by 0.1. Most hardly moved, and a few by 1 eV or more. Those starts moved HSE06's vertical levels by 0.4 eV, and formation energies in both HSE06 and r²SCAN by 0.2, apart from two sites in Si₃N₄. Where we compared them, HSE06's gaps of such cells lay from about 1.5 eV under measured ones (SiO₂ and AlN) to about 1 over (Nb₂O₅), so whether a level near an edge is in a real film's gap isn't settled.", "check_against_measurements": "In HSE06, eleven vertical levels in amorphous oxides were 0.9 eV from measured absorption, photoemission and detrapping energies (root mean square), which misses our bar of 0.6, though an absorption also has the attraction that these leave out. The error in a change was 1.2 eV, against 2.1 for predicting none. HSE06's thermodynamic levels in two silicate glasses failed against redox potentials in melts: under 80% of pairs were in order, and changes were worse than predicting none. A melt compensates each charge and these cells don't, and the errors follow the defect's charge, by about 1 eV for each unit.", "warnings": [], "definitions": "A level is the Fermi level at which two relaxed charges are equal in energy, whatever barrier lies between them. A vertical level keeps the atoms of its first charge, and has no attraction between electron and hole. Each method's edges are its own highest filled and lowest empty levels of the same cell with nothing added. They can be tail states, and they and the film's own traps can lie on the miscoordinated atoms that a fast quench leaves. U is the level at which a charge gains an electron less that at which it loses one. It is given only at sites where every carrier is on or beside the defect, and the spin on the B changes in both steps with no bond between anions made or broken, so its mean needn't be the difference of the mean levels. A carrier counts as spread if under about half of it lies in a sphere of 15 atoms' volume. So small a cell can't hold a shallow, hydrogen-like state. A state with no unpaired electron is spin-restricted. Each method has its own state of each charge, which is the lowest that it found, except that one with a spread carrier has to be 0.7 eV lower to count, and one with a carrier trapped elsewhere 0.5 eV. Charges that weren't tried can be lower, as the film itself can trap further carriers. A bond is any contact within 0.45 Å of the covalent radii's sum that no third atom bridges at over 80°. Formation energies have the Fermi level at the method's own valence edge, and exchange atoms with α-rhombohedral B. They leave out what the glass itself gained, where undoing the defect shows a gain. If the B held all the change, its formal valence would be the charge.", "charges_tried": ["+3", "+2", "+1"], "sites": 6, "levels": [{"charges": "+3/+2", "above_valence_edge_in_hse06_ev": {"mean": 4.21, "standard_deviation": 0.25, "sites": 6}, "below_conduction_edge_in_hse06_ev": {"mean": 0.67, "standard_deviation": 0.25, "sites": 6}, "above_valence_edge_by_site_in_hse06_ev": [4.19, 3.9, 4.13, 4.2, 4.66, 4.18], "above_valence_edge_where_all_carriers_are_on_or_beside_the_defect_in_hse06_ev": {"mean": 4.23, "standard_deviation": 0.27, "sites": 5}, "above_valence_edge_in_r2scan_ev": {"mean": 3.38, "standard_deviation": 0.11, "sites": 6}, "notes_on_hse06": ["At 5 of the 6 sites the spin changes on the atoms beside the B, and hardly on the B itself.", "At 1 of the 6 sites a carrier lies mainly on the film's atoms beyond the defect's first neighbours at charge +2, in a trap that the film has anyway or that the defect made."]}, {"charges": "+2/+1", "above_valence_edge_in_hse06_ev": {"mean": 4.08, "standard_deviation": 0.38, "sites": 6}, "below_conduction_edge_in_hse06_ev": {"mean": 0.8, "standard_deviation": 0.42, "sites": 6}, "above_valence_edge_by_site_in_hse06_ev": [4.26, 3.68, 4.36, 3.82, 3.77, 4.62], "above_valence_edge_where_all_carriers_are_on_or_beside_the_defect_in_hse06_ev": {"mean": 4.03, "standard_deviation": 0.4, "sites": 5}, "above_valence_edge_in_r2scan_ev": {"mean": 3.41, "standard_deviation": 0.41, "sites": 6}, "notes_on_hse06": ["At 5 of the 6 sites the spin changes on the atoms beside the B, and hardly on the B itself.", "At 1 of the 6 sites a carrier lies mainly on the film's atoms beyond the defect's first neighbours at charge +2, in a trap that the film has anyway or that the defect made."]}, {"charges": "+3/+1", "above_valence_edge_in_hse06_ev": {"mean": 4.15, "standard_deviation": 0.21, "sites": 6}, "below_conduction_edge_in_hse06_ev": {"mean": 0.74, "standard_deviation": 0.25, "sites": 6}, "above_valence_edge_by_site_in_hse06_ev": [4.22, 3.79, 4.24, 4.01, 4.22, 4.4], "above_valence_edge_in_r2scan_ev": {"mean": 3.4, "standard_deviation": 0.23, "sites": 6}}], "vertical_levels": [{"from_charge": "+2", "to_charge": "+3", "above_valence_edge_in_hse06_ev": {"mean": 2.92, "standard_deviation": 0.24, "sites": 5}, "below_conduction_edge_in_hse06_ev": {"mean": 1.98, "standard_deviation": 0.25, "sites": 5}, "above_valence_edge_by_site_in_hse06_ev": [3.08, 2.52, null, 2.9, 2.99, 3.13], "notes_on_hse06": ["At 1 of the 6 sites there is no value, as a carrier lay away from the defect, the orbital nearest the gap wasn't the defect's, the changed state wasn't found on it, or a calculation failed. The mean leaves such sites out."]}, {"from_charge": "+1", "to_charge": "+2", "above_valence_edge_in_hse06_ev": {"mean": 2.57, "standard_deviation": 0.54, "sites": 6}, "below_conduction_edge_in_hse06_ev": {"mean": 2.32, "standard_deviation": 0.62, "sites": 6}, "above_valence_edge_by_site_in_hse06_ev": [2.95, 2.3, 3.24, 1.74, 2.33, 2.84]}], "states_in_hse06": [{"charge": "+3", "sites_where_it_is_the_lowest_of_the_charges_tried_somewhere_in_the_gap": 6, "sites_by_unpaired_electrons": {"0": 6}, "bonds_of_the_added_B": {"O": {"mean_number": 3.2, "mean_length_angstrom": 1.4}}, "formation_energy_in_r2scan_ev": {"mean": -8.51, "standard_deviation": 0.44, "sites": 6}}, {"charge": "+2", "sites_by_where_its_carriers_lie": {"on or beside the defect": 5, "some trapped elsewhere in the film": 1}, "sites_where_it_is_the_lowest_of_the_charges_tried_somewhere_in_the_gap": 3, "sites_by_unpaired_electrons": {"1": 6}, "sites_by_element_with_most_spin": {"Ta": 6}, "the_guests_spin_and_bonds_are_of": "the 5 of these sites with no carrier elsewhere", "spin_on_the_added_B_where_the_state_has_unpaired_electrons": {"mean": 0.02, "standard_deviation": 0.02, "sites": 5}, "bonds_of_the_added_B": {"O": {"mean_number": 3.2, "mean_length_angstrom": 1.4}}, "formation_energy_in_r2scan_ev": {"mean": -5.13, "standard_deviation": 0.39, "sites": 6}}, {"charge": "+1", "sites_by_where_its_carriers_lie": {"on or beside the defect": 6}, "sites_where_it_is_the_lowest_of_the_charges_tried_somewhere_in_the_gap": 6, "sites_by_unpaired_electrons": {"0": 6}, "bonds_of_the_added_B": {"O": {"mean_number": 3.0, "mean_length_angstrom": 1.41}, "Ta": {"mean_number": 0.5, "mean_length_angstrom": 2.24}}, "formation_energy_in_r2scan_ev": {"mean": -1.71, "standard_deviation": 0.3, "sites": 6}}], "film": {"cells": 6, "atoms_in_a_cell": {"O": 75, "Ta": 30}, "atoms_of_all_its_cells_by_number_of_bonds_in_r2scan": {"O": {"2": 305, "3": 144, "4": 1}, "Ta": {"4": 2, "5": 50, "6": 109, "7": 18, "8": 1}}, "density_in_r2scan_rvv10_g_per_cm3": 7.66, "static_dielectric_constant_in_r2scan": 22.49, "electronic_dielectric_constant_in_r2scan": 4.44, "gap_in_hse06_ev": 4.88, "gap_in_r2scan_ev": 3.78, "cells_found_to_trap_one_hole_stably_with_nothing_added_in_hse06": "6 of 6", "level_of_that_hole_above_valence_edge_in_hse06_ev": {"mean": 1.01, "standard_deviation": 0.08, "sites": 6}, "cells_found_to_trap_one_electron_stably_with_nothing_added_in_hse06": "6 of 6", "level_of_that_electron_above_valence_edge_in_hse06_ev": {"mean": 4.6, "standard_deviation": 0.14, "sites": 6}}, "run_times": ["a batch of r²SCAN relaxations in our DFT code, 135 runs (105 to 106 atoms): 13 to 530 s each on 16 vCPUs (AMD EPYC, Intel Xeon).", "a batch of HSE06 relaxations in our DFT code, 34 runs (105 to 106 atoms): 47 to 819 s each on 16 vCPUs (AMD EPYC).", "a batch of HSE06 single points in our DFT code, 6 runs (106 atoms): 73 to 125 s each on 16 vCPUs (AMD EPYC)."]}